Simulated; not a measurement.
{"film": "amorphous In–Ga oxide (In:Ga = 1:1)", "defect": "one H in an oxygen vacancy", "method": "Plane-wave PAW DFT in our DFT code, at the one k-point (¼, ¼, ¼) and at the film's own fixed lattice. r²SCAN found the structures, with the middle of a smooth cutoff at 330 eV in the searches and then at 540 eV. HSE06, DD-PBE0 and HISS are single points at those structures, at 510 eV. DD-PBE0 has 1/ε∞ = 0.275 of exact exchange, by the film's calculated ε∞, and HISS is a double range-separated hybrid. An even number of electrons was relaxed without spin, and then tested for a lower magnetic state in r²SCAN, but in the hybrids only at saddles with a narrow gap. \"HSE06, relaxed\" is no single point, but has each structure converged again in HSE06. At each charge DFT relaxed starting structures about the site, and for a full shell that stayed there a learned potential proposed more. The lowest form at the site was taken, which needn't be the lowest in the cell. Where hops were searched, it then settled, step by step, into any lower minimum that it reaches with its electrons kept, either over less than 0.2 eV or, if that minimum is no hop away, by a way no higher than its lowest hop. Values are for the settled form unless they say otherwise. Only forms with the H on metal were searched, and a hydroxyl beside trapped electrons may lie lower. Further electrons count as the defect's if a metal within 4.2 Å of the H has a good share of them, so their trap may be a new bond beside it. Some starts at −1 moved metals or an O by 1 to 3 Å to make room for one, and how fast such a form arises is unknown. The learned potential followed up only the first round of those starts, and only where that gave a new or lower form. A formation energy has the Fermi level at the conduction edge, counts O from ½O₂ and H from ½H₂ at rest, and has Kumagai and Oba's correction for a charge's images. A level (q/q′) is the Fermi level at which those charges tie. Levels are counted from the same method's conduction edge in the perfect cell, with its atoms at rest, so a negative one is in the gap and a positive one in the band. A hop moves an O or H by over 1.5 Å to another site, or changes what an H is bonded to. It keeps any trapped electrons at every minimum and saddle on its way, and in r²SCAN has a barrier back of at least 0.15 eV. Its barrier is r²SCAN's highest saddle over the start, with no zero-point energy or correction for images. Where it has several, those within 0.1 eV of that one were tested too, and some lower ones, as where its prefactor is large. Its rate adds the waiting time over any of them that lengthens the wait by a quarter or more in some method. An untested one may still be the slowest. A rate is along that one way, and counts no time in any minimum but the start. A hop's end may fall further. A single hop may be undone, so these aren't the activation energies of diffusion. Rates are from harmonic transition-state theory with quantum modes and no thermal expansion, times Skodje and Truhlar's tunnelling factor for a parabolic barrier. A prefactor is one saddle's rate divided by exp(−barrier/kT), so it includes the zero-point energy, which the barrier leaves out. Every method's rate has r²SCAN's prefactor, in which any other mode within 15 cm⁻¹ of zero counts as 15. A site that has no such form, as one that traps nothing, has no value. A hop is a site's lowest of its sort in r²SCAN, even where the defect would sooner ionise. A site has no value where none of that sort was converged, and may have none where its search suggests a lower one, so those that have one needn't be typical. Nor has it one in a method in which the hop is shallow, with a filled level at its start or a counted saddle over the conduction edge or within 0.3 eV of it. Two sites of a cell that give the same values, as where they lead to one form, count once. Each quantity is over the sites that have it in all the methods shown, and a method that lacks over a fifth of its sites isn't shown. Sites are grouped by the metals about the vacant site, the hydroxyl's O or the hydride, and for a level about the O that was taken out.", "film's_making": "The film is modelled by 8 cubic, periodic and stoichiometric cells of 180 atoms, with no surface and no hydrogen of their own. A learned potential cooled each from a melt, at 10 K/ps from 1,900 to 700 K, at no pressure. r²SCAN relaxed the cells to zero pressure, though a cube keeps a shear stress of about 1 GPa, and aged them: it put a vacancy (neutral, and +2) or a proton at each O, or a hydride beside each metal atom, relaxed, undid that and relaxed again, and kept any form that was over 0.04 eV lower with no O–O or metal–metal bond. A wider search can still find lower ones. A sputtered or ALD film isn't made so, and its structure may differ.", "known_errors": {"levels": "At 34 sites r²SCAN's search was repeated with twice the effort and another seed. Of their 60 forms, 49 kept their energy within 0.05 eV. Seven came out lower, by up to 0.4 eV (about 30% of r²SCAN's gap), and four higher, by up to 0.75. Forms in five compositions were relaxed again in cells eight times as large, in r²SCAN at the lower cutoff and with no new search. Some bare vacancies then gave their electrons to the band, and fell by 0.4 to 1.5 eV (30% of r²SCAN's gap or more), so the small cell can hold forms that a film wouldn't. They were all three neutral ones whose filled level lay within 0.3 eV of the conduction edge, three of 13 from there to 0.7, and seven of nine at +1 within 0.6, but none of 13 deeper forms. With electrons kept at the defect, 39 levels moved by 0.05 eV (root mean square; 4% of that gap), and 81 formation energies by 0.06, but 20 others, in which more than five atoms move over 0.5 Å, by 0.18 (15%). At the same structures, 16 r²SCAN levels differed in VASP by 0.04 eV, and 40 formation energies by 0.07 (root mean squares; 3 and 5% of the gap). From each method's conduction edge, 29 levels lay on average 0.57 eV higher in r²SCAN than in the RPA with G₀W₀'s edge, and 0.40 higher in HSE06 (19 and 14% of G₀W₀'s gap). DD-PBE0's and HISS's differed from the RPA's by 2 and 5% of it (root mean squares), though their gaps are 17% wider. Those tests were made before starts that rearrange the film were added at −1. With about twice the starts, that form's energy then stayed within 0.05 eV at 11 of 16 sites, fell at two, by up to 0.7 eV (about half of r²SCAN's gap), and rose at three, by up to 0.5. In cells eight times as large, 20 forms with two electrons trapped beside one H were relaxed again too. Five of the nine whose filled level lay over r²SCAN's conduction edge or within 0.3 eV of it gave them to the band, but none of 11 deeper ones. With their electrons kept, their levels moved by 0.05 eV (root mean square; 3% of r²SCAN's gap). ", "hops": "At 34 sites r²SCAN's search was repeated with twice the effort and another seed. Of their 50 lowest barriers, 37 stayed within 0.05 eV. The rest moved by a median of 24%, and three several-fold, mostly as the defect began in another form. At the full cutoff and with opposite finite differences, 12 hops' r²SCAN prefactors moved by 0.08 of a decade (root mean square; 20%), but the harmonic approximation itself wasn't tested. Converged again in cells eight times as large, in r²SCAN at the lower cutoff, 61 barriers moved by 0.10 eV (root mean square; 12% of their mean), and most where the defect rearranges the film widely. Nine more had saddles whose filled level lay over r²SCAN's conduction edge or within 0.3 eV of it, and at least four of those ionised. Even with their electrons kept at the defect, the nine fell by 25% on average (17% in HSE06 at those structures), and two by over 75%. At the same structures, 31 r²SCAN barriers differed in VASP by 0.05 eV (root mean square; 6%). Against the RPA at the same structures, 36 barriers of defects with H were on average 12% lower in r²SCAN, and 7 to 8% in HSE06 and DD-PBE0, while HISS's scattered by 12%. For 24 of bare vacancies, the root mean square difference was 5% in HSE06 and DD-PBE0, 10% in r²SCAN and 14% in HISS."}, "lab_check": {"levels": "We found no measured thermodynamic level or formation energy of this defect in an amorphous film, so those and their trends with composition are unchecked. In crystalline ZnO, r²SCAN makes H on an O site a shallow donor, as is observed. Five of hydrogen's harmonic wavenumbers in crystalline ZnO and In₂O₃ were 5.3% from measured ones in r²SCAN (root mean square, with the stretches' anharmonicity taken out), which just misses our bar of 5%. This defect's two were 8% low and 5% high. HSE06's gap of amorphous InGaZnO₄ is 21% under measured ones, and DD-PBE0's and HISS's are 8 to 9% over.", "hops": "We found no measured barrier or rate that is known to be this defect's, so these values are unchecked. Models of films' anneals and transistors' drift that were built on like calculations have missed their tests against measurements."}, "density_g/cm³": 6.02, "sites": "24 in 8 cells, each chosen at random, apart from its cell's others", "of_which_are_in_a_lower_form_of_their_cell,_to_which_the_defect_led,_and_needn't_be_typical": 1, "mean_gap_eV": {"r²SCAN": 1.61, "HSE06": 2.66, "DD-PBE0": 3.6, "HISS": 3.63, "HSE06, relaxed": 2.71}, "sites_that_trap_no_further_electrons_in_r²SCAN,_which_alone_searched_them": 0, "other_sites_by_their_stable_charge_at_the_conduction_edge,_before_any_hop": {"r²SCAN": {"+1": 24}, "HSE06": {"+1": 23, "−1": 1}, "DD-PBE0": {"+1": 21, "−1": 3}, "HISS": {"+1": 22, "−1": 2}, "HSE06, relaxed": {"+1": 22, "−1": 1}}, "sites_whose_lowest_way_out_found_in_r²SCAN_is_to_ionise,_by_charge": {"+1": 2}, "the level (+1/−1) from the conduction edge, in eV": {"sites": 23, "mean": {"r²SCAN": 0.84, "HSE06": 0.66, "DD-PBE0": 0.28, "HISS": 0.38, "HSE06, relaxed": 0.62}, "standard_deviation": {"r²SCAN": 0.23, "HSE06": 0.25, "DD-PBE0": 0.26, "HISS": 0.31, "HSE06, relaxed": 0.24}, "least": {"r²SCAN": 0.19, "HSE06": -0.01, "DD-PBE0": -0.4, "HISS": -0.35, "HSE06, relaxed": -0.05}, "most": {"r²SCAN": 1.21, "HSE06": 1.07, "DD-PBE0": 0.73, "HISS": 1.0, "HSE06, relaxed": 1.0}, "HSE06's_mean_by_the_metals": {"In2Ga": "0.74 at 3 sites", "In3Ga": "0.55 at 5 sites", "InGa2": "0.71 at 9 sites"}, "note": "At 9 of those 23 sites it rests on a form that is shallow in r²SCAN, with a filled level over the conduction edge or within 0.3 eV of it, and half or more of such forms ionised in a larger cell."}, "the level (+1/−1) from the conduction edge once each charge has made the most downhill of its lowest few hops, if any, in eV": {"sites": 23, "mean": {"r²SCAN": 0.94, "HSE06": 0.79, "DD-PBE0": 0.4, "HISS": 0.47, "HSE06, relaxed": 0.74}, "standard_deviation": {"r²SCAN": 0.21, "HSE06": 0.23, "DD-PBE0": 0.24, "HISS": 0.29, "HSE06, relaxed": 0.22}, "least": {"r²SCAN": 0.48, "HSE06": 0.27, "DD-PBE0": -0.13, "HISS": -0.06, "HSE06, relaxed": 0.23}, "most": {"r²SCAN": 1.24, "HSE06": 1.25, "DD-PBE0": 0.91, "HISS": 1.21, "HSE06, relaxed": 1.16}, "HSE06's_mean_by_the_metals": {"In2Ga": "0.88 at 3 sites", "In3Ga": "0.67 at 5 sites", "InGa2": "0.84 at 9 sites"}, "note": "At 9 of those 23 sites it rests on a form that is shallow in r²SCAN, with a filled level over the conduction edge or within 0.3 eV of it, and half or more of such forms ionised in a larger cell."}, "the formation energy at charge +1, in eV": {"sites": 23, "mean": {"r²SCAN": 3.22, "HSE06": 3.25, "DD-PBE0": 3.67, "HISS": 3.88, "HSE06, relaxed": 3.28}, "standard_deviation": {"r²SCAN": 0.38, "HSE06": 0.39, "DD-PBE0": 0.4, "HISS": 0.46, "HSE06, relaxed": 0.39}, "least": {"r²SCAN": 2.67, "HSE06": 2.65, "DD-PBE0": 3.07, "HISS": 3.21, "HSE06, relaxed": 2.69}, "most": {"r²SCAN": 4.0, "HSE06": 4.12, "DD-PBE0": 4.59, "HISS": 5.01, "HSE06, relaxed": 4.13}, "HSE06's_mean_by_the_metals": {"In2Ga": "3.33 at 3 sites", "In3Ga": "3.34 at 5 sites", "InGa2": "3.23 at 8 sites"}}, "the formation energy at charge −1, in eV": {"sites": 24, "mean": {"r²SCAN": 4.91, "HSE06": 4.59, "DD-PBE0": 4.24, "HISS": 4.66, "HSE06, relaxed": 4.53}, "standard_deviation": {"r²SCAN": 0.37, "HSE06": 0.39, "DD-PBE0": 0.4, "HISS": 0.48, "HSE06, relaxed": 0.38}, "least": {"r²SCAN": 3.99, "HSE06": 3.62, "DD-PBE0": 3.26, "HISS": 3.62, "HSE06, relaxed": 3.58}, "most": {"r²SCAN": 5.55, "HSE06": 5.16, "DD-PBE0": 4.84, "HISS": 5.44, "HSE06, relaxed": 5.08}, "HSE06's_mean_by_the_metals": {"In2Ga": "4.81 at 3 sites", "In3Ga": "4.44 at 5 sites", "InGa2": "4.61 at 9 sites"}, "note": "At 10 of those 24 sites it rests on a form that is shallow in r²SCAN, with a filled level over the conduction edge or within 0.3 eV of it, and half or more of such forms ionised in a larger cell."}, "the trapped electrons' Kohn–Sham level, where it's the highest filled one, at charge −1, from the conduction edge, in eV": {"sites": 24, "mean": {"r²SCAN": -0.39, "HSE06": -0.96, "DD-PBE0": -1.79, "HISS": -1.49, "HSE06, relaxed": -1.08}, "standard_deviation": {"r²SCAN": 0.42, "HSE06": 0.51, "DD-PBE0": 0.54, "HISS": 0.61, "HSE06, relaxed": 0.44}, "least": {"r²SCAN": -1.16, "HSE06": -1.9, "DD-PBE0": -2.78, "HISS": -2.59, "HSE06, relaxed": -1.88}, "most": {"r²SCAN": 0.22, "HSE06": -0.18, "DD-PBE0": -0.96, "HISS": -0.49, "HSE06, relaxed": -0.43}, "HSE06's_mean_by_the_metals": {"In2Ga": "-0.76 at 3 sites", "In3Ga": "-0.95 at 5 sites", "InGa2": "-1.09 at 9 sites"}, "note": "It leaves out any site whose level is buried in the valence band in one of these methods, and so may be too shallow. At 10 of those 24 sites it rests on a form that is shallow in r²SCAN, with a filled level over the conduction edge or within 0.3 eV of it, and half or more of such forms ionised in a larger cell."}, "the energy of filling the same site's vacancy from H₂, from charge 0 to +1, for each H and with electrons at the conduction edge, in eV": {"sites": 20, "mean": {"r²SCAN": -0.47, "HSE06": -0.26, "DD-PBE0": 0.09, "HISS": -0.12, "HSE06, relaxed": -0.22}, "standard_deviation": {"r²SCAN": 0.41, "HSE06": 0.42, "DD-PBE0": 0.43, "HISS": 0.45, "HSE06, relaxed": 0.42}, "least": {"r²SCAN": -1.39, "HSE06": -1.23, "DD-PBE0": -0.89, "HISS": -1.09, "HSE06, relaxed": -1.2}, "most": {"r²SCAN": 0.2, "HSE06": 0.43, "DD-PBE0": 0.8, "HISS": 0.65, "HSE06, relaxed": 0.48}, "HSE06's_mean_by_the_metals": {"In3Ga": "-0.40 at 5 sites", "InGa2": "-0.29 at 7 sites"}}, "the energy of filling the same site's vacancy from H₂, from charge +2 to +1, for each H and with electrons at the conduction edge, in eV": {"sites": 20, "mean": {"r²SCAN": -0.13, "HSE06": -0.31, "DD-PBE0": -0.73, "HISS": -0.78, "HSE06, relaxed": -0.34}, "standard_deviation": {"r²SCAN": 0.48, "HSE06": 0.49, "DD-PBE0": 0.5, "HISS": 0.58, "HSE06, relaxed": 0.49}, "least": {"r²SCAN": -0.92, "HSE06": -1.09, "DD-PBE0": -1.54, "HISS": -1.76, "HSE06, relaxed": -1.11}, "most": {"r²SCAN": 0.77, "HSE06": 0.69, "DD-PBE0": 0.32, "HISS": 0.54, "HSE06, relaxed": 0.63}, "HSE06's_mean_by_the_metals": {"In2Ga": "-0.30 at 3 sites", "In3Ga": "-0.47 at 5 sites", "InGa2": "-0.02 at 6 sites"}}, "the barrier of the lowest hop found at charge +1 (from H on metal to a hydroxyl), in eV": {"sites": 21, "mean": {"r²SCAN": 1.15, "HSE06": 1.18, "DD-PBE0": 1.21, "HISS": 1.37, "HSE06, relaxed": 1.18}, "standard_deviation": {"r²SCAN": 0.3, "HSE06": 0.31, "DD-PBE0": 0.32, "HISS": 0.36, "HSE06, relaxed": 0.31}, "least": {"r²SCAN": 0.54, "HSE06": 0.57, "DD-PBE0": 0.59, "HISS": 0.68, "HSE06, relaxed": 0.59}, "most": {"r²SCAN": 1.83, "HSE06": 1.86, "DD-PBE0": 1.89, "HISS": 2.1, "HSE06, relaxed": 1.87}, "HSE06's_mean_by_the_metals": {"In3Ga": "1.03 at 5 sites", "InGa2": "1.36 at 7 sites"}, "note": "In r²SCAN the defect would probably ionise first at 1 of them."}, "log10 of the rate per second of the lowest hop found at charge +1 (from H on metal to a hydroxyl), at 100 °C": {"sites": 21, "mean": {"r²SCAN": -1.0, "HSE06": -1.4, "DD-PBE0": -1.9, "HISS": -4.1, "HSE06, relaxed": -1.4}, "standard_deviation": {"r²SCAN": 4.0, "HSE06": 3.9, "DD-PBE0": 4.0, "HISS": 4.4, "HSE06, relaxed": 3.9}}, "log10 of the rate per second of the lowest hop found at charge +1 (from H on metal to a hydroxyl), at 250 °C": {"sites": 21, "mean": {"r²SCAN": 3.0, "HSE06": 2.7, "DD-PBE0": 2.4, "HISS": 0.8, "HSE06, relaxed": 2.7}, "standard_deviation": {"r²SCAN": 2.8, "HSE06": 2.8, "DD-PBE0": 2.8, "HISS": 3.1, "HSE06, relaxed": 2.8}}, "log10 of the rate per second of the lowest hop found at charge +1 (from H on metal to a hydroxyl), at 400 °C": {"sites": 21, "mean": {"r²SCAN": 5.3, "HSE06": 5.1, "DD-PBE0": 4.8, "HISS": 3.6, "HSE06, relaxed": 5.0}, "standard_deviation": {"r²SCAN": 2.2, "HSE06": 2.2, "DD-PBE0": 2.2, "HISS": 2.4, "HSE06, relaxed": 2.2}}, "the barrier of the lowest hop found at charge +1 (H moves among the metals), in eV": {"sites": 18, "mean": {"r²SCAN": 1.52, "HSE06": 1.54, "DD-PBE0": 1.56, "HISS": 1.66, "HSE06, relaxed": 1.54}, "standard_deviation": {"r²SCAN": 0.76, "HSE06": 0.77, "DD-PBE0": 0.78, "HISS": 0.84, "HSE06, relaxed": 0.77}, "least": {"r²SCAN": 0.27, "HSE06": 0.17, "DD-PBE0": 0.15, "HISS": 0.1, "HSE06, relaxed": 0.17}, "HSE06's_mean_by_the_metals": {"In3Ga": "1.38 at 3 sites", "InGa2": "1.55 at 7 sites"}, "note": "In r²SCAN the defect would probably ionise first at 1 of them."}, "log10 of the rate per second of the lowest hop found at charge +1 (H moves among the metals), at 100 °C": {"sites": 18, "mean": {"r²SCAN": -7.2, "HSE06": -7.5, "DD-PBE0": -7.7, "HISS": -9.1, "HSE06, relaxed": -7.4}, "standard_deviation": {"r²SCAN": 9.9, "HSE06": 10.1, "DD-PBE0": 10.2, "HISS": 10.7, "HSE06, relaxed": 10.0}}, "log10 of the rate per second of the lowest hop found at charge +1 (H moves among the metals), at 250 °C": {"sites": 18, "mean": {"r²SCAN": -1.4, "HSE06": -1.5, "DD-PBE0": -1.7, "HISS": -2.7, "HSE06, relaxed": -1.5}, "standard_deviation": {"r²SCAN": 7.0, "HSE06": 7.1, "DD-PBE0": 7.1, "HISS": 7.5, "HSE06, relaxed": 7.1}}, "log10 of the rate per second of the lowest hop found at charge +1 (H moves among the metals), at 400 °C": {"sites": 18, "mean": {"r²SCAN": 1.9, "HSE06": 1.7, "DD-PBE0": 1.6, "HISS": 0.8, "HSE06, relaxed": 1.8}, "standard_deviation": {"r²SCAN": 5.3, "HSE06": 5.4, "DD-PBE0": 5.5, "HISS": 5.8, "HSE06, relaxed": 5.4}}}